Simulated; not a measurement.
{"formula": "SrCu2Au10", "space_group": "Fmmm", "property": "Bader charges", "method": {"name": "r²SCAN, with Bader's analysis of the density", "program": "our DFT code", "known_error": "In our tests on over 100 crystals, our DFT code's and VASP's mean charges of an element differed by 0.01 e in the median, and by about 0.3 e at most, in perchlorates, where our DFT code's match a calculation with all the electrons."}, "notes": ["Sites are numbered by element in the order of the structure's list, and are given only where an element's atoms differ by 0.05 e or more.", "A Bader charge is not an oxidation state: in a salt it's usually smaller, and in an alloy it also counts how the atoms share the space.", "Our own script averages the atoms' charges, and gives any maximum of the density on a bond between two like atoms of a non-metal or metalloid to those atoms.", "Electrons between the atoms, as in an electride, count as an atom's unless the density has a maximum there.", "The values leave out spin–orbit coupling."], "structure": {"cell": {"a": 5.433, "b": 13.206, "c": 13.239}, "sites": [["Sr", "4a", 0, 0, 0], ["Cu", "8d", 0.25, 0, 0.25], ["Au", "8e", 0.25, 0.25, 0], ["Au", "16m", 0, 0.1057, 0.3852], ["Au", "16m", 0, 0.1651, 0.179]], "relaxed_in": "r²SCAN", "starting_structure": "a calculated one from the Alexandria database"}, "values": {"mean_charges_e": {"Sr": 1.5, "Cu": 0.33, "Au": -0.22}, "charges_of_unlike_sites_e": {"Au1": -0.14, "Au2": -0.27, "Au3": -0.2}, "mean_basin_volumes_Å3": {"Sr": 17.5, "Cu": 11.6, "Au": 19.7}}, "ground_state": {"method": "r²SCAN", "program": "our DFT code", "energy_above_hull_meV_per_atom": 14, "magnetic_order": "none"}, "run_times": {"this_property": ["Our DFT code, r²SCAN single point with Bader charges (13 atoms, 360 k-points): 22 s on 16 vCPUs (Intel Xeon)."]}}